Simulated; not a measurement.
{"formula": "Re2C", "space_group": "P6_3/mmc", "property": "relaxed structure and ground state", "method": {"name": "PBEsol", "program": "dft", "in_general": "The crystal is relaxed with density functional theory in a plane-wave PAW code, using PBEsol, a GGA functional, with spin. DFT starts from a learned potential's guess (PET-MAD or PET-OMat) where that lies near the starting structure, and from the starting structure too where the guess goes far. A few collinear magnetic orders are tried wherever a moment survives, and the relaxation keeps the starting symmetry unless such an order lowers it. All this is at 0 K, for perfectly ordered crystals, without zero-point energy, spin–orbit coupling, a Hubbard U or long-range dispersion forces."}, "structure": {"cell": {"a": 2.834, "c": 9.826}, "sites": [["Re", "4f", "1/3", "2/3", 0.6084], ["C", "2c", "1/3", "2/3", 0.25]], "relaxed_in": "PBEsol", "starting_structure": "a calculated one from the Materials Project", "before_relaxation": {"space_group": "P6_3/mmc", "cell": {"a": 2.856, "c": 9.863}, "sites": [["Re", "4f", "1/3", "2/3", 0.6083], ["C", "2c", "1/3", "2/3", 0.25]]}}, "values": {"volume_Å3_per_atom": 11.39, "density_g_per_cm3": 18.68, "formation_energy_eV_per_atom": -0.115, "band_gap_eV": 0.0, "magnetic_order": "none"}, "notes_on_the_results": {"notes": ["Relaxed Re₂C: space group P6_3/mmc, 6 atoms in the primitive cell, 11.39 Å³ per atom, 18.68 g/cm³", "Neighbours: Re has 3 C at 2.15 Å and 10 Re (3 at 2.69, 1 at 2.78 and 6 at 2.83 Å). C has 6 Re at 2.15 Å [CRe₆ trigonal prism].", "Formation energy: −0.115 eV per atom, from hcp Re (space group P6_3/mmc) and graphite (space group P6_3/mmc).", "Magnetism: no moments. No lower state came from starting with parallel spins.", "Band gap (PBEsol): none, so it is a metal. The density of states at the Fermi level, averaged over about 0.1 eV, is 0.25 per eV per atom."]}, "run_times": {"this_calculation": ["PBEsol single point, 5 runs (6 atoms): from 3 s (576 k-points, light settings) to 5 s (576 k-points, spin-polarised, light settings) on 4 vCPUs (AMD EPYC), summing to 20 s.", "PBEsol relaxation, 2 runs (6 atoms): 5 s (676 k-points, 6 steps) and 6 s (1,445 k-points, 4 steps) on 4 vCPUs (AMD EPYC).", "PBEsol single point with band energies (6 atoms, 784 k-points, bands at 248 k-points): 6 s on 4 vCPUs (AMD EPYC).", "Together these used 2.5 vCPU-minutes."]}}